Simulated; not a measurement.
{"formula": "CaCo3Si4O12", "space_group": "P1", "property": "altermagnetism and spin splitting", "method": {"name": "r²SCAN+U (U = 2.3 eV on Co)", "program": "dft", "known_error": "Its classing of a given order agreed with a second analysis for all 137 antiferromagnets in our tests, so it is as sure as the calculated order and structure."}, "notes": ["The remaining notes are on the crystal's structure and ground state.", "In our tests on oxides, the gap in r²SCAN with a U missed measured ones by 0.5 eV on average, and was about as often too wide as too narrow.", "r²SCAN+U can choose the wrong magnetic order, or give one to a crystal that really has none.", "With a U, an order of the d orbitals can distort a crystal far more than it really does."], "values": {"is_altermagnet": false, "largest_spin_moment_within_a_sphere_μB": 2.63}, "structure": {"cell": {"a": 5.25, "b": 6.622, "c": 6.626, "alpha": 84.98, "beta": 77.43, "gamma": 77.66}, "sites": [["Ca", "1a", 0, 0, 0], ["Co", "1a", 0.0003, 0.3896, 0.613], ["Co", "1a", 0.5005, 0.1999, 0.8007], ["Co", "1a", 0.5005, 0.5564, 0.4469], ["Si", "1a", 0.4908, 0.1022, 0.3194], ["Si", "1a", 0.5091, 0.6815, 0.8997], ["Si", "1a", 0.9992, 0.9152, 0.4958], ["Si", "1a", 0.9997, 0.5038, 0.0862], ["O", "1a", 0.098, 0.3284, 0.9168], ["O", "1a", 0.1155, 0.6793, 0.5638], ["O", "1a", 0.2419, 0.6339, 0.0719], ["O", "1a", 0.2473, 0.9815, 0.3193], ["O", "1a", 0.3978, 0.2694, 0.4991], ["O", "1a", 0.4207, 0.9098, 0.8092], ["O", "1a", 0.5802, 0.1924, 0.0907], ["O", "1a", 0.6023, 0.5031, 0.7309], ["O", "1a", 0.753, 0.6807, 0.0194], ["O", "1a", 0.7572, 0.9293, 0.3664], ["O", "1a", 0.8823, 0.4352, 0.3214], ["O", "1a", 0.9028, 0.0836, 0.6718]], "relaxed_in": "r²SCAN+U (U = 2.3 eV on Co)", "starting_structure": "a calculated one from the Materials Project"}, "ground_state": {"method": "r²SCAN+U", "program": "dft", "energy_above_hull_meV_per_atom": 14, "magnetic_order": "antiferromagnetic"}, "notes_on_the_results": {"notes": ["In the calculated order, spins are parallel out to 3.18 Å, and opposed in all of the Co2–Co3 pairs at 5.04 Å and in all at 5.07 Å. An element's sites are numbered as they come in the structure. The real crystal's pattern can be another.", "It isn't an altermagnet, since a translation takes one spin's atoms to the other's, which makes the two spins' bands the same at every k-point. None of the orders that were searched is one.", "The remaining notes are on the crystal's structure and ground state.", "The crystal's structure is within 0.1 Å of space group C2.", "The crystal's relaxation began in space group C2 with 20 atoms in the primitive cell, and didn't keep that symmetry."]}}